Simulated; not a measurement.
{"formula": "Sr2HfIrO6", "space_group": "Fm-3m", "property": "band gap", "method": {"name": "HSE06, without phonons or spin–orbit coupling", "program": "dft", "known_error": "In our tests HSE06 and r²SCAN disagreed on which magnets are half-metals, as on Co₂MnSi and Co₂FeSi, and we have no test of one spin's gap against measurement."}, "notes": ["HSE06 exaggerates a metal's splitting of the spins, and can make a half-metal of one that really has no such gap, or no moments.", "The calculation keeps the crystal's symmetry, so it could miss a gap that needs orbitals or charges to order, or atoms to pair.", "Spin–orbit coupling, which is left out, can open a gap in a partly filled 4d or 5d shell.", "An atomic sphere holds only a third to three quarters of a 4d or 5d ion's spin.", "The remaining notes are on the crystal's structure and ground state.", "Without a U, r²SCAN can turn an insulating oxide or halide with moments into a metal.", "The magnetic orders were compared without spin–orbit coupling, which is strong on Ir, and can change which is lowest.", "r²SCAN can give a metal moments that are too large, or that the real one lacks, and can choose the wrong order."], "caution": "Some of these results are doubtful; see the notes after them.", "values": {"band_gap_eV": 0.0, "gap_of_one_spin_eV": 4.09, "sizes_of_the_largest_moments_within_atomic_spheres_μB": {"Ir": 0.51}}, "structure": {"cell": {"a": 8.049}, "sites": [["Sr", "8c", 0.25, 0.25, 0.25], ["Hf", "4a", 0, 0, 0], ["Ir", "4b", 0.5, 0.5, 0.5], ["O", "24e", 0.2536, 0, 0]], "relaxed_in": "r²SCAN", "starting_structure": "a calculated one from the Alexandria database"}, "ground_state": {"method": "r²SCAN", "program": "dft", "energy_above_hull_meV_per_atom": 14, "band_gap_eV": 0.0, "band_gap_with_spin_orbit_eV": 0.0, "magnetic_order": "ferromagnetic"}, "notes_on_the_results": {"notes": ["The bands touch, cross or nearly do, so any gap is under 0.05 eV.", "The band edges aren't followed once the gap has closed, so how far the bands overlap or have crossed is unknown.", "It is a half-metal in HSE06: the majority spin has a gap of 4.09 eV, with the Fermi level about 0.3 eV above the gap's lower edge.", "HSE06's state is the lower of two that were found with the d or f orbitals filled differently, by 32 meV per atom.", "In r²SCAN it is a half-metal too.", "The remaining notes are on the crystal's structure and ground state.", "The Ir ions lie on a symmetry axis and, by a rough count from the net moment, may have their d level partly filled. Uniform strains that split it led to no clearly lower state, but no run started from a Jahn–Teller distortion that alternates from ion to ion. So r²SCAN could have missed a gap that needs such a distortion, or an order of the orbitals or charges.", "Spin–orbit coupling takes the ground state's largest spin moment from 0.45 to 0.14 μB."]}, "run_times": {"this_property": ["HSE06 single point with band energies (10 atoms, 5×5×5 k-mesh, bands at 3 k-points, spin-polarised): 87 s on 16 vCPUs (AMD EPYC).", "PBEsol+U single point, 2 runs (10 atoms, 3×3×3 k-mesh, spin-polarised): 6 to 7 s each on 4 vCPUs (Intel Xeon).", "PBEsol+U search for the lowest filling of the orbitals (10 atoms, 3×3×3 k-mesh, spin-polarised, light settings): 24 s on 4 vCPUs (Intel Xeon).", "PBEsol+U single point, 2 runs (10 atoms, 3×3×3 k-mesh, spin-polarised): 6 s each on 4 vCPUs (Intel Xeon).", "HSE06 single point with band energies (10 atoms, 5×5×5 k-mesh, bands at 3 k-points, spin-polarised): 39 s on 16 vCPUs (AMD EPYC).", "Together these used 37 vCPU-minutes."]}}